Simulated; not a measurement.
{"formula": "LiAlAs2O7", "space_group": "C2", "property": "Bader charges", "method": {"name": "r²SCAN, with Bader's analysis of the density", "program": "our DFT code", "known_error": "In our tests on over 100 crystals, our DFT code's and VASP's mean charges of an element differed by 0.01 e in the median, and by about 0.3 e at most, in perchlorates, where our DFT code's match a calculation with all the electrons."}, "notes": ["Sites are numbered by element in the order of the structure's list, and are given only where an element's atoms differ by 0.05 e or more.", "A Bader charge is not an oxidation state: in a salt it's usually smaller, and in an alloy it also counts how the atoms share the space.", "Our own script averages the atoms' charges, and gives any maximum of the density on a bond between two like atoms of a non-metal or metalloid to those atoms.", "The remaining notes are on the crystal's structure and ground state.", "The gap in r²SCAN is typically 20 to 30% too narrow, by our tests."], "values": {"mean_charges_e": {"Li": 0.92, "Al": 2.62, "As": 2.9, "O": -1.33}, "charges_of_unlike_sites_e": {"O1": -1.24, "O2": -1.35, "O3": -1.36, "O4": -1.34}, "mean_basin_volumes_Å3": {"Li": 3.3, "Al": 3.2, "As": 7.1, "O": 14.0}}, "structure": {"cell": {"a": 6.595, "b": 8.008, "c": 4.642, "beta": 104.28}, "sites": [["Li", "2a", 0, 0, 0], ["Al", "2a", 0, 0.3749, 0], ["As", "4c", 0.2142, 0.7175, 0.406], ["O", "2b", 0, 0.8115, 0.5], ["O", "4c", 0.1056, 0.1972, 0.2706], ["O", "4c", 0.1487, 0.5302, 0.2641], ["O", "4c", 0.2459, 0.3583, 0.8418]], "relaxed_in": "r²SCAN", "starting_structure": "a calculated one from the Materials Project"}, "ground_state": {"method": "r²SCAN", "program": "our DFT code", "energy_above_hull_meV_per_atom": 0, "magnetic_order": "none"}, "run_times": {"this_property": ["Our DFT code, r²SCAN single point with Bader charges (11 atoms, 324 k-points): 25 s on 4 vCPUs (AMD EPYC)."]}}